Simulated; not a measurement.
{"formula": "Ac2ScVO6", "space_group": "P2_1/c", "property": "band gap", "method": {"name": "HSE06, without phonons or spin–orbit coupling, but for the values that name the coupling", "program": "dft", "known_error": "In our tests on seven magnetic oxides of Ti or V, HSE06's gap was 0.9 to 2.2 eV wider than the measured one."}, "notes": ["Excitations within a partly filled d shell can absorb light far below this gap.", "That is with the moments along c, and is only an estimate, since a magnet's band edges may be other states in the two methods.", "Coordinates of k are in the reciprocal axes of the conventional cell.", "The remaining notes are on the crystal's structure and ground state.", "r²SCAN+U can choose the wrong magnetic order, or give one to a crystal that really has none."], "structure": {"cell": {"a": 5.703, "b": 5.686, "c": 9.976, "beta": 124.78}, "sites": [["Sc", "2a", 0, 0, 0], ["Ac", "4e", 0.2539, 0.0239, 0.7505], ["V", "2d", 0.5, 0, 0.5], ["O", "4e", 0.1873, 0.01, 0.2505], ["O", "4e", 0.2599, 0.7152, 0.0328], ["O", "4e", 0.3183, 0.2255, 0.0331]], "relaxed_in": "r²SCAN+U (U = 1 eV on V)", "starting_structure": "a calculated one from the Alexandria database"}, "values": {"band_gap_eV": 2.77, "gap_type": "indirect", "valence_top_at": "zone-boundary point k = (0, 0.5, 0)", "conduction_bottom_at": "Γ", "least_direct_gap_eV": 2.83, "least_direct_gap_at": "zone-boundary point k = (0, 0, 0.5)", "band_gap_with_spin_orbit_eV": 2.76, "sizes_of_the_largest_moments_within_atomic_spheres_μB": {"V": 1.51}}, "ground_state": {"method": "r²SCAN+U", "program": "dft", "energy_above_hull_meV_per_atom": 5, "band_gap_eV": 1.27, "band_gap_with_spin_orbit_eV": 1.27, "magnetic_order": "antiferromagnetic"}, "notes_on_the_results": {"notes": ["The gap with spin–orbit coupling is HSE06's, less the 0.01 eV that the coupling takes from the gap in r²SCAN+U on this structure."]}, "run_times": {"this_property": ["HSE06 single point with band energies (20 atoms, 24 k-points, bands at 5 k-points, spin-polarised): 85 s on 32 vCPUs (Intel Xeon)."]}}